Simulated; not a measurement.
{"material": "amorphous SiO₂/largely crystalline HfO₂ with an oxide layer of 75% Yb and 25% Ti", "family": "dipole layers between amorphous silica and largely crystalline hafnia", "design": {"dopant": "Ti", "codopant": "Yb", "share": 75}, "added_cations_1e14_per_cm2": {"Ti": 1.81, "Yb": 5.44}, "method": "Learned potentials made this structure. NEP89 quenched the two films, and PET-MAD relaxed them, and then, with every mass set to 25 u, melted the middle of the stack at 5000 K, held it at 3200 K for 4.5 ps, cooled it to 1400 K in 9 ps and then to 100 K, and relaxed it. r²SCAN in VASP at 420 eV (PAW, Γ point, dipole correction) then relaxed it for up to 12 steps, towards 0.12 eV/Å. Atoms tagged 0 stayed where the potentials put them, and those tagged 2 moved as one body. A threshold shift is the vacuum step of a blank, which is the same stack with a layer of HfO₂, less this stack's. The learned potential is poor for open 4f shells, so it melted Lu in place of Yb, and only the DFT relaxation tells the two apart. There Yb is trivalent, with its 4f electrons held in the core, so their levels are left out of the gap. Our DFT code has no PAW file of Eu, Gd or Yb with 4f in the core, so VASP calculated these cells. The undoped ones are our DFT code's.", "check_against_measurements": "This method missed its check: for six elements, differences between mean shifts were 0.32 V off, where 0.25 was allowed and predicting no change gives 0.44. That supports a large change's direction, and not its size. The other quantities are unchecked. Measured with Ti alone, in other stacks: about +0.25 V for 1 nm of its oxide (Maeng et al., Applied Physics Letters 96, 082905, 2010). No measured shift was compared for Yb.", "limits": "There is no silicon channel, gate metal or fixed charge, and the layer was put at the interface by hand. The potentials have no explicit long-range electrostatics. PET-MAD's energies favour large dipoles more than r²SCAN's do, so it probably exaggerates differences between layers. The slab's free faces can set its gap. The melt's height is fixed by an assumed volume for each oxide, which the added thickness mostly repeats.", "note": "This is one small glass. Its step scatters from glass to glass by 0.6 to 1.2 V, depending on the layer, so only the mean of many is a prediction. A state's shares are of its weight inside VASP's PAW spheres, and another division would give other shares.", "zero_of_the_shifts": "The blank only adds HfO₂ to HfO₂, which should shift nothing, yet its vacuum step lies 0.26 ± 0.05 V from that of the stack with no layer, for an unknown cause. So the zero of these shifts is unsure by about that much, and those from the blank were mostly more negative than the measured ones. This layer's mean shift is negative from the blank and positive from the stack with no layer, so the calculation doesn't show which way it moves a threshold.", "threshold_shift_of_all_cells_V": {"mean": -0.137, "standard_error": 0.068, "cells": 126, "mean_from_the_stack_with_no_layer": 0.123}, "r2SCAN": {"vacuum_step_hafnia_less_silica_eV": -1.142, "slab_gap_eV": 3.673, "highest_filled_state_shares": {"Si": 0.0, "O": 0.94, "Hf": 0.05, "Yb": 0.0, "Ti": 0.0}, "lowest_empty_state_shares": {"Si": 0.0, "O": 0.09, "Hf": 0.01, "Yb": 0.02, "Ti": 0.89}, "threshold_shift_V": -0.463, "largest_force_left_eV_per_angstrom": 1.124, "dopants": {"Ti": {"effective_coordination_number": 4.35, "oxygen_bond_angstrom": 1.894, "share_of_its_oxygens_on_Si": 0.25, "share_of_its_oxygens_on_Hf": 0.38}, "Yb": {"effective_coordination_number": 4.67, "oxygen_bond_angstrom": 2.202, "share_of_its_oxygens_on_Si": 0.47, "share_of_its_oxygens_on_Hf": 0.32}}, "Si_O_Si_bridges": 41, "oxygens_on_one_Si": 14, "O_O_bonds": 0}, "structure_from_the_learned_potentials": {"cell_angstrom": [10.5, 10.5, 29.0], "elements": "Si Si O O Si O O Si O Si Si Si O O O O Si Si O O O O Si O O O O O Si O Si O O O O O Si O Si O Si O O O O O O O O O Si O Si Si Si Si O Si O O O O O Si Si O O O O O O Si O Hf O Hf O O O O O O O O O Hf O Hf Hf O O O O O O Hf Hf O Hf Hf O O O O O O Hf Hf O Hf Hf Hf O O Hf O Hf O O Hf O Hf O O Hf Hf O Hf O O O O O O Hf O O O O Hf O Hf O O O Yb Ti O Yb O O Yb Yb Yb O Ti O O O Yb O O O O O", "tags": "011000010001101000101101010110100101011010111000000101110001111011010101222121111121211212211212111121122221112122212222222212112221112211221111111111111111111111111", "positions_angstrom": [[4.136, 7.156, 6.264], [6.87, 7.121, 12.778], [7.593, 3.327, 11.249], [8.192, 3.64, 8.582], [0.783, 10.255, 5.916], [3.46, 0.611, 8.948], [5.888, 6.121, 8.482], [4.019, 7.758, 11.911], [10.328, 5.417, 7.861], [1.398, 2.364, 6.409], [1.23, 7.497, 5.835], [8.788, 5.7, 16.985], [7.603, 7.43, 11.319], [1.045, 3.868, 5.985], [2.655, 2.823, 9.99], [9.166, 0.664, 8.781], [3.33, 0.616, 7.34], [4.938, 7.411, 8.879], [9.495, 7.116, 17.074], [4.761, 0.127, 6.801], [1.713, 10.254, 13.855], [1.109, 4.965, 12.466], [5.347, 4.935, 7.46], [2.922, 0.772, 11.597], [4.253, 4.158, 8.369], [7.556, 5.75, 13.31], [7.31, 9.97, 7.017], [1.23, 6.373, 9.913], [9.015, 6.881, 10.784], [4.71, 5.647, 6.145], [8.65, 3.765, 10.112], [0.608, 2.029, 7.79], [0.932, 1.259, 5.28], [1.001, 0.732, 9.985], [3.703, 7.352, 7.823], [3.926, 4.918, 10.868], [5.804, 9.42, 7.085], [5.225, 2.634, 10.49], [7.467, 1.305, 14.025], [8.168, 1.87, 6.635], [10.411, 1.594, 9.189], [9.794, 10.191, 6.512], [6.871, 8.368, 13.754], [3.874, 1.193, 13.94], [2.577, 6.974, 12.185], [0.265, 6.257, 5.392], [1.03, 7.616, 7.464], [5.348, 8.243, 6.017], [2.071, 10.156, 6.934], [5.714, 8.797, 8.589], [7.937, 3.423, 7.009], [9.958, 2.801, 10.181], [8.584, 0.428, 7.259], [2.537, 1.215, 10.13], [4.055, 3.67, 9.909], [1.152, 6.328, 11.564], [6.418, 3.913, 6.832], [10.377, 4.962, 6.298], [2.784, 7.264, 5.407], [4.324, 7.705, 10.341], [10.24, 7.134, 11.859], [9.037, 5.26, 10.58], [8.917, 0.534, 14.132], [0.256, 6.779, 8.629], [3.126, 0.112, 13.04], [7.444, 7.225, 19.949], [2.973, 2.084, 6.711], [9.462, 7.494, 9.328], [0.846, 8.879, 5.065], [1.68, 7.537, 16.38], [8.918, 4.305, 6.054], [6.18, 2.698, 11.825], [3.613, 0.286, 23.871], [10.232, 7.284, 22.408], [6.099, 2.035, 22.108], [8.605, 5.534, 19.847], [6.096, 5.534, 22.115], [4.696, 1.894, 18.192], [5.591, 7.35, 16.464], [7.452, 3.857, 19.883], [7.484, 0.247, 20.18], [0.272, 2.561, 14.355], [0.847, 9.032, 22.115], [9.986, 2.074, 18.314], [0.845, 5.535, 22.121], [0.739, 7.516, 18.151], [4.762, 9.066, 18.456], [2.32, 2.035, 23.5], [6.067, 0.244, 18.78], [8.861, 3.783, 23.876], [8.822, 2.04, 21.912], [3.856, 10.344, 16.306], [9.988, 0.361, 20.253], [3.575, 2.042, 21.916], [7.173, 1.933, 18.304], [10.232, 3.784, 22.405], [3.358, 2.054, 19.776], [2.217, 3.809, 20.133], [0.804, 3.722, 18.691], [8.605, 2.035, 19.799], [6.097, 9.033, 22.112], [10.082, 9.209, 18.396], [5.742, 3.533, 16.405], [3.573, 9.032, 21.919], [3.61, 3.784, 23.874], [8.819, 5.533, 21.919], [2.318, 5.533, 23.504], [3.299, 9.067, 19.798], [1.875, 5.416, 18.103], [8.64, 8.994, 19.773], [2.318, 9.033, 23.503], [0.742, 0.417, 18.499], [8.861, 0.287, 23.866], [8.86, 7.284, 23.878], [7.567, 9.033, 23.5], [7.357, 5.627, 17.874], [10.235, 0.285, 22.399], [6.42, 3.783, 23.926], [3.57, 5.533, 21.918], [7.569, 2.035, 23.496], [3.61, 7.283, 23.873], [4.985, 0.285, 22.401], [6.422, 0.286, 23.926], [1.17, 3.783, 23.932], [3.298, 5.58, 19.764], [7.567, 5.533, 23.503], [4.103, 5.135, 14.764], [5.978, 3.667, 18.407], [1.172, 0.285, 23.926], [1.17, 7.286, 23.935], [6.419, 7.285, 23.928], [6.419, 0.697, 15.154], [7.226, 9.11, 18.233], [0.769, 0.222, 16.246], [4.982, 3.784, 22.4], [8.821, 9.03, 21.918], [4.736, 3.737, 20.124], [2.071, 9.28, 18.016], [0.847, 2.036, 22.112], [4.982, 7.282, 22.402], [4.721, 0.346, 20.303], [5.975, 7.371, 18.486], [9.982, 7.178, 20.118], [4.658, 5.586, 18.229], [9.679, 4.886, 18.114], [6.301, 4.591, 14.666], [2.367, 9.338, 15.97], [8.692, 4.982, 15.569], [3.381, 4.753, 12.836], [3.526, 8.234, 15.015], [7.791, 2.916, 14.197], [9.462, 4.202, 13.775], [3.597, 6.423, 16.289], [5.497, 9.037, 15.163], [2.19, 0.328, 19.99], [0.207, 0.817, 14.588], [2.191, 7.35, 19.731], [3.968, 9.226, 12.621], [5.392, 3.617, 12.93], [4.637, 1.741, 15.822], [6.67, 1.307, 12.559], [10.004, 3.795, 20.315], [4.698, 7.241, 20.242], [5.195, 6.827, 12.584], [2.01, 2.154, 18.176]]}, "structure_after_r2SCAN": {"cell_angstrom": [10.5, 10.5, 29.0], "elements": "Si Si O O Si O O Si O Si Si Si O O O O Si Si O O O O Si O O O O O Si O Si O O O O O Si O Si O Si O O O O O O O O O Si O Si Si Si Si O Si O O O O O Si Si O O O O O O Si O Hf O Hf O O O O O O O O O Hf O Hf Hf O O O O O O Hf Hf O Hf Hf O O O O O O Hf Hf O Hf Hf Hf O O Hf O Hf O O Hf O Hf O O Hf Hf O Hf O O O O O O Hf O O O O Hf O Hf O O O Yb Ti O Yb O O Yb Yb Yb O Ti O O O Yb O O O O O", "tags": "011000010001101000101101010110100101011010111000000101110001111011010101222121111121211212211212111121122221112122212222222212112221112211221111111111111111111111111", "positions_angstrom": [[4.136, 7.156, 6.264], [7.036, 7.131, 12.752], [7.685, 3.354, 11.226], [8.192, 3.64, 8.582], [0.783, 10.255, 5.916], [3.46, 0.611, 8.948], [5.888, 6.121, 8.482], [4.131, 7.69, 11.97], [10.328, 5.417, 7.861], [1.398, 2.364, 6.409], [1.23, 7.497, 5.835], [9.146, 5.485, 16.588], [7.69, 7.463, 11.271], [1.045, 3.868, 5.985], [2.768, 2.713, 10.256], [9.166, 0.664, 8.781], [3.33, 0.616, 7.34], [4.938, 7.411, 8.879], [9.586, 6.934, 17.121], [4.761, 0.127, 6.801], [1.862, 10.019, 13.731], [1.173, 4.91, 12.32], [5.347, 4.935, 7.46], [2.936, 0.295, 11.421], [4.253, 4.158, 8.369], [7.663, 5.7, 13.196], [7.31, 9.97, 7.017], [1.274, 6.365, 9.868], [9.111, 6.911, 10.793], [4.71, 5.647, 6.145], [8.716, 3.807, 10.074], [0.608, 2.029, 7.79], [0.932, 1.259, 5.28], [0.982, 0.725, 9.979], [3.703, 7.352, 7.823], [3.965, 4.816, 10.979], [5.804, 9.42, 7.085], [5.366, 2.624, 10.342], [7.555, 1.262, 13.864], [8.168, 1.87, 6.635], [10.41, 1.594, 9.181], [9.794, 10.191, 6.512], [7.135, 8.365, 13.73], [3.67, 1.518, 13.538], [2.603, 7.126, 12.12], [0.265, 6.257, 5.392], [1.03, 7.616, 7.464], [5.348, 8.243, 6.017], [2.071, 10.156, 6.934], [5.714, 8.797, 8.589], [7.937, 3.423, 7.009], [10.012, 2.83, 10.156], [8.584, 0.428, 7.259], [2.536, 1.108, 10.142], [4.122, 3.653, 9.933], [1.276, 6.334, 11.527], [6.418, 3.913, 6.832], [10.377, 4.962, 6.298], [2.784, 7.264, 5.407], [4.435, 7.647, 10.385], [10.347, 7.14, 11.838], [9.119, 5.276, 10.583], [9.013, 0.494, 13.943], [0.256, 6.779, 8.629], [3.236, 0.015, 12.971], [7.748, 6.923, 19.421], [2.973, 2.084, 6.711], [9.489, 7.518, 9.318], [0.846, 8.879, 5.065], [1.658, 7.293, 15.99], [8.918, 4.305, 6.054], [6.296, 2.613, 11.698], [3.98, 0.071, 23.38], [10.599, 7.069, 21.916], [6.466, 1.819, 21.616], [8.971, 5.294, 19.366], [6.463, 5.318, 21.623], [5.029, 1.627, 17.744], [5.829, 6.796, 15.948], [7.828, 3.649, 19.444], [7.882, -0.012, 19.618], [0.484, 2.42, 13.985], [1.214, 8.817, 21.624], [10.346, 1.88, 17.876], [1.212, 5.32, 21.629], [1.008, 7.343, 17.857], [5.082, 8.814, 17.762], [2.686, 1.82, 23.008], [6.44, 0.022, 18.247], [9.228, 3.568, 23.385], [9.189, 1.824, 21.42], [3.918, 10.205, 15.694], [10.389, 0.247, 19.821], [3.942, 1.826, 21.424], [7.507, 1.743, 17.862], [10.599, 3.569, 21.913], [3.722, 1.836, 19.318], [2.59, 3.587, 19.657], [1.154, 3.493, 18.242], [8.962, 1.819, 19.34], [6.464, 8.818, 21.621], [10.41, 9.046, 18.049], [5.88, 3.39, 16.034], [3.94, 8.817, 21.427], [3.977, 3.568, 23.382], [9.186, 5.318, 21.428], [2.685, 5.318, 23.013], [3.707, 8.866, 19.277], [2.164, 5.249, 17.706], [8.898, 8.688, 19.284], [2.685, 8.817, 23.011], [1.071, 0.231, 18.105], [9.228, 0.072, 23.375], [9.226, 7.069, 23.386], [7.934, 8.817, 23.009], [7.649, 5.244, 17.351], [10.602, 0.069, 21.908], [6.787, 3.568, 23.434], [3.937, 5.318, 21.426], [7.936, 1.82, 23.005], [3.976, 7.068, 23.381], [5.352, 0.07, 21.91], [6.789, 0.071, 23.434], [1.537, 3.567, 23.44], [3.597, 5.378, 19.351], [7.934, 5.318, 23.011], [3.855, 4.654, 14.519], [6.334, 3.45, 17.982], [1.539, 0.07, 23.434], [1.536, 7.071, 23.444], [6.786, 7.069, 23.437], [6.442, 0.618, 14.916], [7.51, 8.833, 17.74], [0.884, 0.096, 15.97], [5.348, 3.568, 21.909], [9.188, 8.815, 21.426], [5.114, 3.482, 19.681], [2.367, 9.042, 17.583], [1.214, 1.821, 21.621], [5.349, 7.067, 21.91], [5.129, 0.052, 19.785], [6.273, 7.079, 17.958], [10.323, 6.96, 19.718], [4.922, 5.342, 17.856], [10.014, 4.57, 17.648], [6.168, 4.66, 14.37], [2.446, 9.074, 15.58], [9.389, 5.003, 15.118], [3.146, 3.888, 12.694], [3.695, 7.923, 14.877], [7.859, 2.869, 14.054], [9.519, 4.077, 13.322], [3.609, 6.08, 15.989], [5.615, 8.81, 15.066], [2.599, 0.114, 19.513], [0.315, 0.696, 14.332], [2.548, 7.165, 19.315], [4.211, 9.178, 12.756], [5.44, 3.417, 12.816], [4.64, 1.691, 15.512], [6.822, 1.206, 12.351], [10.386, 3.584, 19.851], [5.061, 7.104, 19.731], [5.362, 6.828, 12.645], [2.39, 1.963, 17.701]]}, "run_times": ["melt and quench of 2 cells with the learned potential PET-MAD, 64 runs (165 atoms): 2,220 to 6,643 s each on 4 vCPUs (AMD EPYC, Intel Xeon).", "r²SCAN relaxation in VASP, 127 runs (165 atoms): 1,233 to 15,288 s each on 16 vCPUs (AMD EPYC, Intel Xeon).", "HSE06 single point in VASP, 4 runs (165 atoms): 1,239 to 1,842 s each on 16 vCPUs (AMD EPYC, Intel Xeon)."]}